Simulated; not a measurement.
{"formula": "AlPS4", "space_group": "I-4", "property": "elastic stiffness", "method": {"name": "r²SCAN, from the stresses under strains of about 1% with the atoms relaxed, at 0 K", "program": "dft", "known_error": "In our tests of r²SCAN on semiconductors and insulators without moments, the bulk modulus was typically 6% from the measured one (167 crystals), and the shear modulus 4%, mostly too high (57)."}, "notes": ["The constants are the independent ones, in Voigt's notation, with x along a and y in the plane of a and b.", "The first three moduli are a polycrystal's, as Hill's means of Reuss's and Voigt's bounds, and they give the sound speeds and the Debye temperature. The hydrostatic bulk modulus is a single crystal's, in the limit of zero pressure. The minimum conductivity is Cahill's estimate of what vibrations alone would carry in the same solid fully disordered, at high temperature, and isn't the crystal's.", "An elastically stable crystal can still have unstable vibrations.", "The remaining notes are on the crystal's structure and ground state.", "The gap in r²SCAN is typically 20 to 30% too narrow, by our tests."], "caution": "Some of these results are doubtful; see the notes after them.", "structure": {"cell": {"a": 5.605, "c": 8.714}, "sites": [["Al", "2a", 0, 0, 0], ["P", "2c", 0, 0.5, 0.25], ["S", "8g", 0.221, 0.2802, 0.374]], "relaxed_in": "r²SCAN", "starting_structure": "a calculated one from the Open Quantum Materials Database"}, "values": {"bulk_modulus_GPa": 26.8, "shear_modulus_GPa": 18.2, "young_modulus_GPa": 44.5, "poisson_ratio": 0.22, "elastically_stable": true, "elastic_constants_GPa": {"C11": 49.7, "C12": 1.6, "C13": 25.6, "C33": 46.4, "C44": 29.7, "C66": 15.6, "C16": 1.8}, "density_g_per_cm3": 2.26, "hydrostatic_bulk_modulus_GPa": 25.6, "bulk_modulus_bounds_GPa": [25.6, 27.9], "shear_modulus_bounds_GPa": [15.2, 21.2], "universal_anisotropy_index": 2.1, "bulk_over_shear_modulus": 1.47, "young_moduli_along_x_y_z_GPa": [31.1, 31.1, 20.8], "linear_compressibilities_along_x_y_z_per_TPa": [19.4, 19.4, 0.09], "longitudinal_sound_speed_km_per_s": 4.75, "transverse_sound_speed_km_per_s": 2.84, "mean_sound_speed_km_per_s": 3.14, "debye_temperature_K": 330, "minimum_lattice_thermal_conductivity_W_per_m_K": 0.72}, "ground_state": {"method": "r²SCAN", "program": "dft", "energy_above_hull_meV_per_atom": 15, "magnetic_order": "none"}, "notes_on_the_results": {"notes": ["The crystal is so anisotropic that its polycrystal's shear modulus, and what follows from that, is only a rough guide.", "The remaining notes are on the crystal's structure and ground state.", "The crystal lies 15 meV per atom above another structure of this formula, one from the Materials Project in space group P-42c."]}, "run_times": {"this_property": ["r²SCAN relaxation in a fixed cell for the elastic constants, 3 runs (6 atoms, 5×5×5 k-mesh): from 10 s (1 step) to 28 s (5 steps) on 4 vCPUs (Intel Xeon), summing to 65 s.", "r²SCAN relaxation in a fixed cell for the elastic constants, 2 runs (6 atoms, 5×5×5 k-mesh, 5 steps): 15 to 16 s each on 16 vCPUs (Intel Xeon).", "Together these used 13 vCPU-minutes."]}}